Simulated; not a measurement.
{"formula": "YSc2In3Se6", "space_group": "C2/m", "property": "point defect", "of": {"defect": "Sc on Y's site"}, "method": {"name": "r²SCAN+rVV10 supercell at one k-point, searched from several starting structures in PBEsol, corrected for its size, and set against HSE06's band edges", "program": "VASP 6.6.1, with our DFT code for the band edges and the permittivity, and pydefect 0.10.1 for the correction"}, "notes": ["Charges from +2 to −2 were calculated, in a supercell of 48 atoms whose images lie 11.2 Å apart. There, at one mean-value k-point, away from Γ, VASP relaxed 15 defect structures with PBEsol, and then, with r²SCAN+rVV10, the best at each charge that the defect held. A relaxation stops, often at its first step in the second functional, once it is predicted to gain under 4 meV more in the first or 8 meV in the second, and that gain is counted. One that runs out of steps may have up to 50 meV left. The size correction (after Kumagai and Oba) uses a static permittivity of 30 to 54 by axis.", "Where Sc has a partly filled d or f shell, its levels are less sure, since r²SCAN misplaces such a shell.", "An electron that might trap itself beside it wasn't sought. Only the nearest neighbours are listed, so longer bonds may be left out."], "caution": "Some of these results are doubtful; see the notes after them.", "values": {"host_band_gap_eV": 0.73, "stable_charges": [0], "transition_levels": [], "formation_energy_with_fermi_level_at_valence_band_top_eV": {"0": 0.0}, "formation_energy_with_fermi_level_in_mid_gap_eV": 0.0, "growth_for_these_energies": {"favours_the_defect": "most", "chemical_potentials_from_elements_at_0_K_eV": {"Sc": -2.98, "Y": -3.52}, "in_equilibrium_with": ["the phases into which the crystal would decompose, in its place", "solid Sc₂Se₃ from the Materials Project", "solid Y₂Se₃ from the Materials Project"]}}, "structure": {"cell": {"a": 6.879, "b": 11.895, "c": 7.959, "beta": 106.67}, "sites": [["Y", "2a", 0, 0, 0], ["Sc", "4g", 0, 0.3332, 0], ["In", "2d", 0, 0.5, 0.5], ["In", "4h", 0, 0.1625, 0.5], ["Se", "4i", 0.2799, 0, 0.7994], ["Se", "8j", 0.2414, 0.1733, 0.2053]], "relaxed_in": "r²SCAN+rVV10", "starting_structure": "a calculated one from the Alexandria database"}, "ground_state": {"method": "r²SCAN+rVV10", "program": "our DFT code", "energy_above_hull_meV_per_atom": 40, "magnetic_order": "none"}, "notes_on_the_results": {"notes": ["Aligned by the mean electrostatic potential, HSE06's valence-band top lies 0.09 eV below r²SCAN+rVV10's, and its conduction-band bottom 0.18 eV above r²SCAN+rVV10's, whose gap is 0.46 eV with the supercell's settings. Unless it is said below, a deep level stays put while those edges move, so its depth changes by that edge's shift.", "The defect is neutral at every Fermi level, with no level in the gap.", "At a charge of 0, it has 6 Se at 2.72 to 2.75 Å, where Y had 6 Se at 2.84 Å.", "These energies put the crystal 40 meV per atom above its competing phases of other formulas, so it is taken as level with them, which narrows the chemical potentials' range or fixes them.", "The remaining notes are on the crystal's structure and ground state.", "In r²SCAN+rVV10, a gap as narrow as this crystal's is often half the real one, or less."], "on_the_method": {"known_error": "This sort of defect wasn't checked systematically, but donors' levels deeper than 0.1 eV were 0.4 eV from measured ones on average, and anion vacancies' 0.6 eV; formation energies were 0.5 eV off for Schottky and Frenkel pairs, nearly all in halides, and a like calculation of neutral oxygen vacancies was 0.8 eV off."}}, "run_times": {"this_property": ["Our DFT code, r²SCAN single point (12 atoms, 30 k-points): 13 s on 4 vCPUs (AMD EPYC).", "Our DFT code, r²SCAN single point (12 atoms, 160 k-points): 11 s on 16 vCPUs (AMD EPYC).", "Our DFT code, r²SCAN single point with band energies, 2 runs (12 atoms, 84 k-points): 10 s (bands at 36 k-points) and 17 s (bands at 135 k-points) on 16 vCPUs (AMD EPYC).", "Our DFT code, HSE06 single point with band energies (12 atoms, 48 k-points, bands at 4 k-points): 3.6 min on 16 vCPUs (AMD EPYC).", "Our DFT code, r²SCAN single point with band energies (12 atoms, 63 k-points, bands at 4 k-points): 14 s on 4 vCPUs (AMD EPYC).", "Our DFT code, r²SCAN DFPT Γ-point phonons, permittivity and Born charges with their ground state (12 atoms, 84 k-points, 525-point k-mesh for the density and further k-points of its own for the field's response): 5.2 min on 16 vCPUs (AMD EPYC).", "pydefect, finite-size charge corrections, 12 runs: 2 to 3 s each on 4 vCPUs, summing to 26 s.", "Its runs, timed or not, include those on the perfect crystal, and any on an element, but not those behind its hull of competing phases."]}}